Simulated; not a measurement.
{"subject": "Segregation of Zr in place of Al to the Σ3 (111)[1-10] symmetric tilt boundary of NiAl (CsCl type)", "series": ["Guests in place of Al at the Σ3 (111)[1-10] symmetric tilt boundary of NiAl (CsCl type), in which the guest changes", "Zr in place of Al at the grain boundaries of NiAl (CsCl type), in which the boundary changes"], "method": "Plane-wave PAW r²SCAN, at a cutoff of 480 eV, with no spin–orbit coupling, zero-point energy or entropy. The periodic cell has 128 sites and one guest for every 0.57 nm² of the boundary, 8.1 Å from its images. Its size is fixed, and its second boundary, whose atoms are held, is 13.6 Å away. The learned potential PET-MAD proposed forms at the boundary from 30 starts. r²SCAN relaxed 3 of those forms, mostly the likeliest to be lowest. The perfect crystal, in a cell of 128 sites, was searched likewise. Throughout, the perfect crystal included, the guest replaces one Al atom. It may prefer another sort of site, which isn't compared here. A guest beside a vacancy wasn't tried, and a large one may lie lower there. Relaxations ran to 0.015 eV/Å, looser than the program's default, on 6 k-points with a Gaussian smearing of 0.25 eV. Each energy is a single point on 35 k-points, at a smearing of 0.15 eV, with a search for lower electronic states, extrapolated to no smearing. In those the program solves a few k-points and interpolates to the rest, which isn't its default, and the search's trials take a coarser mesh. The other cells' meshes are about as dense. The other methods are such single points on r²SCAN's lowest structures, scaled to their own volume of NiAl: PBEsol (360 eV, lengths × 0.9993) and RPBE (360 eV, lengths × 1.0186). Neighbours are an element's atoms up to 1.25 times as far as its nearest. A segregation energy is a form's energy less that of the guest's lowest form in the perfect crystal, so a negative one means that the boundary binds it. Whether the guest would dissolve or precipitate isn't tested.", "known_errors": "In our tests on 6 cases in conducting compounds, twice the area moved the lowest segregation energy by 0.03 eV on average (3% of the mean size, and at most 0.05 eV), and the change in the work of separation by 0.02 eV on average (2% of the mean size, and at most 0.03 eV). Harder searches on other potentials found a form over 0.05 eV lower, in the bulk or at the boundary, in 1 of 20 random cases, and on the faces in 1 of 20. The wider cells were of NiAl, RuAl and TiN, the searches were in those, ZrN and TaN, and neither had a silicide or an antisite.", "lab_check": "Too few measurements could be compared to pass or fail our segregation energies in conducting compounds. Against the only one, a loosely measured free energy in NiAl, r²SCAN bound the guest too strongly, by 438% of the measured size.", "clean_boundary": {"method": "r²SCAN", "crystal": "CsCl type", "sigma": 3, "disorientation_deg": 60.0, "energy_J_m2": 0.834, "excess_volume_A": 0.34, "work_of_separation_J_m2": 3.69, "roomiest_hole_radius_A": 1.94, "roomiest_hole_radius_in_the_bulk_A": 1.6, "repeat_in_coincidence_cells": 1, "found_by": "A search of 665 trials on interatomic potentials, ranked by the learned PET-MAD, varied the grains' slide, the boundary's number of atoms and its repeat, at the crystal's composition. r²SCAN relaxed the lowest candidates, and this is the lowest of those that ended soundly, or the simplest that ties with it."}, "in_the_perfect_crystal": [{"form": "in place of Al", "r²SCAN": {"site_without_the_guest": {"neighbours": "8 Ni at a mean 2.48 Å and 6 Al at a mean 2.86 Å", "Voronoi_volume_A3": 11.7}, "guest_to_neighbours_A": {"Ni": [2.56, 2.56, 2.56, 2.56, 2.56, 2.56, 2.56, 2.56], "Al": [2.92, 2.92, 2.92, 2.92, 2.92, 2.92]}, "guest_Voronoi_volume_A3": 12.8, "largest_move_of_the_host_A": 0.08, "guest_Bader_charge_e": 1.47}}], "at_the_boundary": [{"form": "in place of Al, on the plane (the roomiest site)", "such_places_per_nm2": 7.04, "r²SCAN": {"site_without_the_guest": {"neighbours": "8 Ni at a mean 2.61 Å and 6 Al at a mean 2.93 Å", "Voronoi_volume_A3": 14.0}, "guest_to_neighbours_A": {"Ni": [2.65, 2.65, 2.65, 2.65, 2.65, 2.65, 2.67, 2.67], "Al": [3.0, 3.0, 3.0, 3.0, 3.0, 3.0]}, "guest_Voronoi_volume_A3": 14.9, "largest_move_of_the_host_A": 0.1, "guest_Bader_charge_e": 1.58, "segregation_energy_eV": -1.05}}, {"form": "in place of Al, 1.8 Å from the plane", "such_places_per_nm2": 14.08, "r²SCAN": {"site_without_the_guest": {"neighbours": "7 Ni at a mean 2.46 Å and 7 Al at a mean 3.01 Å", "Voronoi_volume_A3": 12.8}, "guest_to_neighbours_A": {"Ni": [2.5, 2.5, 2.5, 2.62, 2.62, 2.62, 2.79], "Al": [2.92, 2.92, 2.92, 3.11, 3.11, 3.12, 3.25]}, "guest_Voronoi_volume_A3": 14.3, "largest_move_of_the_host_A": 0.17, "guest_Bader_charge_e": 1.49, "segregation_energy_eV": -0.92}}, {"form": "in place of Al, 3.5 Å from the plane (the tightest site)", "such_places_per_nm2": 14.08, "r²SCAN": {"site_without_the_guest": {"neighbours": "8 Ni at a mean 2.47 Å and 6 Al at a mean 2.88 Å", "Voronoi_volume_A3": 11.6}, "guest_to_neighbours_A": {"Ni": [2.41, 2.55, 2.55, 2.55, 2.56, 2.58, 2.58, 2.58], "Al": [2.92, 2.92, 2.92, 2.96, 2.96, 2.96]}, "guest_Voronoi_volume_A3": 12.7, "largest_move_of_the_host_A": 0.12, "guest_Bader_charge_e": 1.45, "segregation_energy_eV": 0.15}}], "lowest_form": {"segregation_energy_eV": {"r²SCAN": -1.05, "PBEsol": -0.93, "RPBE": -0.89}, "agreement": "The methods agree on the sign. In r²SCAN, PBEsol and RPBE the boundary binds the guest. They span 0.16 eV, or 15% of the largest."}, "cohesion": {"method": "The cell is parted at the weakest cut that was found for the clean boundary (others may be as weak) by 13 Å of vacuum, with a dipole correction, and relaxed. The change in the work of separation is the guest's energy on the faces less that in its lowest form at the boundary (Rice and Wang's measure), so a positive one strengthens it and a negative one embrittles it. This is ideal brittle parting, with no plasticity, and it matters only as far as the guest gathers there. r²SCAN relaxed 3 of the potential's forms on the faces.", "lab_check": "Too few measurements could be compared to pass or fail our changes to cohesion in conducting compounds. r²SCAN had the right sign for 0 of 2 guests that mechanical tests find to strengthen NiAl's boundaries, or for 2 of 2 with the guest left where the cut finds it. No other compound was checked.", "doubts": ["Some of these results are doubtful; see the notes after them."], "with_the_guest_in_its_lowest_form_on_or_just_under_either_face": {"form": "in place of Al, 0.3 Å beyond the outermost plane of a face that ends in Al", "r²SCAN": {"site_without_the_guest": {"neighbours": "4 Ni at a mean 2.48 Å and 3 Al at a mean 2.79 Å"}, "guest_to_neighbours_A": {"Ni": [2.57, 2.58, 2.58, 2.58], "Al": [3.01, 3.01, 3.01]}, "largest_move_of_the_host_A": 0.16, "guest_Bader_charge_e": 1.44, "change_in_work_function_eV": -0.9, "segregation_energy_eV": -1.24}, "change_in_work_of_separation_eV_per_guest": {"r²SCAN": -0.19, "PBEsol": -0.01, "RPBE": 0.01}, "at_this_coverage": {"r²SCAN": {"J_m2": -0.05, "percent_of_the_clean_work": -1.5}}, "agreement": "In r²SCAN it lowers the work of separation of the boundary. In PBEsol and RPBE the value is within 0.05 eV of zero. They span 0.20 eV, or 105% of the largest."}, "with_the_guest_left_where_that_cut_finds_it": "the same form", "notes_on_the_results": {"doubts": ["So its faces are metastable, and the value of a guest that disturbs them is unsure by up to about 0.7 eV."]}}, "structure": {"about": "The lowest form at the boundary, relaxed in r²SCAN, in Å, from the guest outwards. The boundary is normal to z.", "cell": [[8.1, 0.0, 0.0], [4.05, 7.015, 0.0], [0.0, 0.0, 27.127]], "atoms": "Zr 0.00 0.00 0.00; Ni 2.04 1.18 -1.21; Ni 2.04 1.18 1.21; Ni 0.00 -2.36 1.21; Ni -2.04 1.18 1.21; Ni -2.04 1.18 -1.21; Ni 0.00 -2.36 -1.21; Ni 0.00 0.00 2.67; Ni 0.00 0.00 -2.67; Al 2.04 -1.18 -1.85; Al 0.00 2.36 -1.85; Al 0.00 2.36 1.85; Al 2.04 -1.18 1.85; Al -2.05 -1.18 1.85; Al -2.05 -1.18 -1.85; Al -4.05 -0.03 0.00; Al -2.05 -3.50 0.00; Al 2.01 1.16 -3.56; Al 2.01 1.16 3.56; Al -2.02 1.16 3.56; Al -2.02 1.16 -3.56; Al -0.01 -2.33 3.56; Al -0.01 -2.33 -3.56; Ni 4.05 0.02 -2.62; Ni 2.04 3.50 -2.62; Ni 2.04 3.50 2.62; Ni 4.05 0.02 2.62; Ni -4.05 -2.34 1.20; Ni -4.05 -2.34 -1.20; Ni 2.02 -1.17 -4.36; Ni -0.01 2.34 -4.36; Ni 2.02 -1.17 4.36; Ni -0.01 2.34 4.36; Ni -2.03 -1.17 4.36; Ni -2.03 -1.17 -4.36; Al 4.05 2.34 -1.78; Al 4.05 2.34 1.78; Al -0.01 0.00 -5.17; Al -0.01 0.00 5.17; Al -4.06 -2.34 3.55; Al -4.06 -2.34 -3.55; Ni 4.04 2.33 -4.29; Ni 4.04 2.33 4.29; Ni 2.02 1.17 -6.01; Ni 2.02 1.17 6.01; Ni -2.04 1.16 -6.01; Ni -2.04 1.16 6.01; Ni -0.01 -2.35 -6.01; Ni -0.01 -2.35 6.01; Al 2.02 3.50 -5.14; Al 4.04 0.00 -5.14; Al 2.02 3.50 5.14; Al 4.04 0.00 5.14; Al -6.06 -3.50 0.00; Al 2.02 -1.17 -6.82; Al -0.01 2.33 -6.82; Al 2.02 -1.17 6.82; Al -0.01 2.33 6.82; Al -2.03 -1.17 -6.82; Al -2.03 -1.17 6.82; Ni 6.06 3.50 -2.63; Ni 6.06 3.50 2.63; Ni -4.06 -2.34 6.00; Ni -4.06 -2.34 -6.00; Ni -0.01 0.00 -7.62; Ni -0.01 0.00 7.63; Al 4.04 2.33 -6.80; Al 4.04 2.33 6.80; Ni 4.04 0.00 -7.61; Ni 2.02 3.50 -7.61; Ni 2.02 3.50 7.61; Ni 4.04 0.00 7.61; Al 6.07 3.50 -5.14; Al 6.07 3.50 5.14; Al 2.02 1.16 -8.47; Al 2.02 1.16 8.47; Al -2.04 1.16 -8.47; Al -0.01 -2.35 -8.47; Al -2.04 1.16 8.47; Al -0.01 -2.35 8.47; Ni -0.01 2.33 -9.29; Ni 2.02 -1.17 -9.29; Ni -0.01 2.33 9.29; Ni 2.02 -1.17 9.29; Ni -2.03 -1.17 -9.29; Ni -2.03 -1.17 9.29; Al -4.06 -2.34 -8.47; Al -4.06 -2.34 8.47; Al -0.01 -0.01 -10.05; Al -0.01 -0.01 10.05; Ni 6.06 3.50 -7.61; Ni 6.06 3.50 7.61; Ni 4.04 2.33 -9.29; Ni 4.04 2.33 9.29; Al 2.02 3.50 -10.05; Al 4.04 -0.01 -10.05; Al 2.02 3.50 10.05; Al 4.04 0.00 10.05; Ni 2.01 1.16 -10.99; Ni 2.01 1.16 10.99; Ni -2.04 1.16 -10.99; Ni -0.01 -2.35 -10.99; Ni -2.04 1.16 10.99; Ni -0.01 -2.35 10.99; Ni -4.06 -2.35 -10.98; Ni -4.06 -2.35 10.98; Al -0.01 2.33 -11.80; Al 2.01 -1.18 -11.80; Al -0.01 2.33 11.80; Al 2.01 -1.18 11.80; Al -2.04 -1.18 -11.80; Al -2.04 -1.18 11.80; Al 6.06 3.50 -10.05; Al 6.06 3.50 10.05; Ni -0.01 -0.01 -12.38; Ni -0.01 -0.01 12.38; Al 4.04 2.33 -11.80; Al 4.04 2.33 11.80; Ni 2.01 3.50 -12.38; Ni 4.04 -0.01 -12.38; Ni 2.01 3.50 12.38; Ni 4.04 -0.01 12.38; Al 2.01 1.16 -13.56; Al -2.04 1.16 -13.56; Al -0.01 -2.35 -13.56; Ni 6.06 3.50 -12.38; Ni 6.06 3.50 12.38; Al -4.06 -2.35 -13.56"}, "run_times": ["relaxations with the learned potential PET-MAD, which propose the guest's sites, 3 runs (128 atoms): 38 to 56 s each on 16 vCPUs (AMD EPYC, Intel Xeon).", "r²SCAN relaxation, 12 runs (128 atoms): 86 to 264 s each on 8 vCPUs (AMD EPYC).", "r²SCAN single point, with a search for lower electronic states, in the DFT code (128 atoms): 30 s on one H200.", "r²SCAN single point, with a search for lower electronic states, in the DFT code, 7 runs (128 atoms): 217 to 543 s each on 16 vCPUs (AMD EPYC).", "PBEsol stresses of the perfect crystal, for its lattice, in the DFT code (2 atoms): 5 s on 16 vCPUs (AMD EPYC).", "PBEsol single point, with a search for lower electronic states, in the DFT code, 5 runs (128 atoms): 56 to 229 s each on 16 vCPUs (AMD EPYC).", "RPBE stresses of the perfect crystal, for its lattice, in the DFT code (2 atoms): 7 s on 16 vCPUs (AMD EPYC).", "RPBE single point, with a search for lower electronic states, in the DFT code, 5 runs (128 atoms): 63 to 307 s each on 16 vCPUs (AMD EPYC).", "PBEsol single point, with a search for lower electronic states, in the DFT code (128 atoms): 36 s on one H100.", "RPBE single point, with a search for lower electronic states, in the DFT code (128 atoms): 27 s on one H200."]}